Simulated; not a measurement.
{"material": "amorphous SiO₂/largely crystalline HfO₂ with an oxide layer of 75% P and 25% Ge", "family": "dipole layers between amorphous silica and largely crystalline hafnia", "design": {"dopant": "P", "codopant": "Ge", "share": 25}, "added_cations_1e14_per_cm2": {"Ge": 1.81, "P": 5.44}, "method": "Learned potentials made this structure. NEP89 quenched the two films, and PET-MAD relaxed them, and then, with every mass set to 25 u, melted the middle of the stack at 5000 K, held it at 3200 K for 4.5 ps, cooled it to 1400 K in 9 ps and then to 100 K, and relaxed it. r²SCAN at 500 eV (PAW, Γ point, dipole correction) then relaxed it for up to 12 steps, towards 0.12 eV/Å. Atoms tagged 0 stayed where the potentials put them, and those tagged 2 moved as one body. The undoped stacks' and crystalline oxides' values were calculated beforehand in the DFT code, with the same PAW files. A threshold shift is the vacuum step of a blank, which is the same stack with a layer of HfO₂, less this stack's. In trials with P alone, no chain of bonds joined the silica to the hafnia in 3 of 16 cells. The shift of such a cell is that of two separate faces with the oxide between them, and not of a bonded gate stack.", "check_against_measurements": "This method missed its check: for six elements, differences between mean shifts were 0.32 V off, where 0.25 was allowed and predicting no change gives 0.44. That supports a large change's direction, and not its size. The other quantities are unchecked. No measured shift was compared for Ge. No measured shift was compared for P.", "limits": "There is no silicon channel, gate metal or fixed charge, and the layer was put at the interface by hand. The potentials have no explicit long-range electrostatics. PET-MAD's energies favour large dipoles more than r²SCAN's do, so it probably exaggerates differences between layers. The slab's free faces can set its gap. The melt's height is fixed by an assumed volume for each oxide, which the added thickness mostly repeats.", "note": "This is one small glass. Its step scatters from glass to glass by 0.6 to 1.2 V, depending on the layer, so only the mean of many is a prediction. A state's shares are as the DFT code divides it among the atoms, and another division would give other shares.", "zero_of_the_shifts": "The blank only adds HfO₂ to HfO₂, which should shift nothing, yet its vacuum step lies 0.26 ± 0.05 V from that of the stack with no layer, for an unknown cause. So the zero of these shifts is unsure by about that much, and those from the blank were mostly more negative than the measured ones. This layer's mean shift is negative from the blank and positive from the stack with no layer, so the calculation doesn't show which way it moves a threshold.", "threshold_shift_of_all_cells_V": {"mean": -0.185, "standard_error": 0.107, "cells": 119, "mean_from_the_stack_with_no_layer": 0.08}, "r2SCAN": {"vacuum_step_hafnia_less_silica_eV": -1.372, "slab_gap_eV": 3.564, "highest_filled_state_shares": {"O": 0.93, "Si": 0.0, "Hf": 0.02, "P": 0.05, "Ge": 0.0}, "lowest_empty_state_shares": {"O": 0.51, "Si": 0.0, "Hf": 0.4, "P": 0.02, "Ge": 0.07}, "threshold_shift_V": -0.482, "largest_force_left_eV_per_angstrom": 0.059, "dopants": {"Ge": {"effective_coordination_number": 3.95, "oxygen_bond_angstrom": 1.754, "share_of_its_oxygens_on_Si": 0.12, "share_of_its_oxygens_on_Hf": 0.75}, "P": {"effective_coordination_number": 3.92, "oxygen_bond_angstrom": 1.537, "share_of_its_oxygens_on_Si": 0.04, "share_of_its_oxygens_on_Hf": 0.83}}, "Si_O_Si_bridges": 47, "oxygens_on_one_Si": 2, "O_O_bonds": 0}, "structure_from_the_learned_potentials": {"cell_angstrom": [10.5, 10.5, 30.0], "elements": "O O O O O O O O O O Si O O Si O Si O Si Si Si O O Si O Si Si O O O O O O O O O Si Si Si Si O O O O Si Si Si Si O O O O O O Si O Si Si Si O Si Si O O O Si O O O O O O O Hf O O Hf O O O Hf Hf O Hf O Hf Hf Hf Hf O Hf O O Hf O O O Hf Hf Hf O O O O O O O O O O O O Hf Hf O Hf Hf O O O Hf O O Hf O O O O O Hf O O O O O O Hf O O Hf O O O O Hf P O O O O P O O Ge P O O O O P O O O O O O P O Ge O O P", "tags": "000000101001100110010111001110000001011111110011010100101011101010111111111211222211112211212122112222211112221211221211111121212122122122112222111111111111111111111111111", "positions_angstrom": [[5.554, 1.892, 6.192], [6.562, 4.452, 5.684], [10.26, 9.547, 7.629], [0.335, 1.472, 8.748], [4.855, 10.169, 7.556], [3.696, 0.195, 5.216], [1.948, 4.588, 12.838], [0.95, 10.071, 5.303], [0.38, 6.392, 13.042], [6.982, 8.707, 7.657], [5.445, 3.518, 6.486], [3.176, 6.981, 13.13], [4.438, 0.825, 11.549], [2.313, 3.588, 6.12], [0.058, 5.784, 7.895], [3.443, 6.891, 9.222], [2.202, 2.629, 11.432], [0.138, 5.9, 6.28], [1.889, 1.726, 8.352], [4.464, 7.268, 12.172], [4.656, 7.613, 8.462], [1.842, 7.356, 9.324], [1.896, 6.054, 13.495], [9.216, 2.552, 14.35], [2.177, 0.62, 5.676], [10.296, 10.442, 8.958], [7.731, 4.536, 12.091], [1.968, 0.033, 11.889], [7.833, 2.103, 11.271], [8.821, 9.131, 5.599], [3.919, 3.954, 6.028], [5.776, 3.847, 8.076], [0.394, 7.495, 5.931], [2.238, 0.575, 7.284], [6.264, 9.827, 5.416], [5.473, 10.061, 11.422], [7.304, 8.705, 6.044], [2.876, 1.184, 11.168], [1.362, 5.804, 8.936], [2.004, 6.147, 15.162], [8.74, 0.173, 9.558], [6.554, 5.767, 10.119], [3.97, 6.753, 10.734], [1.203, 3.879, 11.549], [7.601, 5.665, 6.126], [6.919, 4.729, 8.88], [8.317, 0.588, 11.094], [4.837, 8.838, 12.289], [7.612, 5.646, 7.749], [2.953, 5.518, 8.438], [9.173, 5.46, 5.68], [9.707, 0.52, 11.924], [2.057, 3.175, 7.667], [10.387, 9.056, 6.087], [0.507, 9.606, 10.126], [5.102, 0.3, 6.072], [7.131, 5.978, 11.658], [5.566, 8.991, 8.422], [10.43, 8.758, 12.616], [0.446, 10.002, 11.709], [8.55, 3.518, 11.106], [7.103, 7.134, 5.589], [5.84, 6.452, 12.526], [1.957, 2.213, 5.254], [9.633, 7.406, 12.955], [1.336, 4.87, 5.77], [5.597, 9.528, 9.906], [8.412, 7.018, 11.928], [1.175, 4.881, 10.246], [8.168, 3.898, 9.555], [2.875, 1.262, 9.539], [7.05, 10.288, 11.757], [7.588, 3.146, 15.292], [1.27, 1.933, 21.081], [8.602, 7.199, 20.807], [1.262, 7.355, 23.252], [1.566, 3.608, 18.43], [10.444, 6.304, 18.98], [8.261, 5.989, 24.728], [10.012, 4.69, 24.356], [4.764, 2.106, 23.255], [4.764, 5.986, 24.724], [8.656, 7.368, 18.802], [6.438, 0.919, 19.24], [1.259, 4.578, 16.766], [9.263, 0.055, 17.345], [6.51, 9.938, 24.354], [6.514, 4.693, 24.355], [4.595, 7.496, 16.039], [7.19, 0.011, 20.844], [6.51, 8.466, 22.962], [8.118, 1.84, 21.158], [1.261, 2.104, 23.256], [1.409, 4.826, 20.825], [1.26, 8.795, 24.777], [8.259, 0.737, 24.731], [5.631, 5.442, 19.396], [9.988, 5.55, 20.775], [10.009, 9.94, 24.355], [3.012, 3.216, 22.97], [10.012, 3.216, 22.968], [8.258, 8.796, 24.774], [4.765, 3.546, 24.781], [10.18, 8.565, 17.668], [9.005, 10.011, 20.396], [1.064, 7.223, 21.195], [3.214, 4.023, 16.232], [4.758, 0.737, 24.727], [10.012, 8.466, 22.965], [3.011, 8.467, 22.965], [6.273, 7.409, 18.893], [8.261, 7.354, 23.249], [2.433, 3.301, 20.148], [5.616, 9.198, 20.632], [4.76, 7.354, 23.25], [3.013, 4.69, 24.357], [4.139, 2.086, 20.707], [1.262, 5.985, 24.725], [9.29, 1.566, 18.648], [8.187, 3.356, 18.918], [2.429, 6.219, 17.678], [5.167, 4.958, 17.562], [9.961, 1.299, 20.558], [7.759, 9.214, 18.021], [8.262, 3.547, 24.781], [7.808, 5.405, 19.143], [10.009, 5.937, 22.769], [4.698, 9.129, 18.253], [8.262, 2.103, 23.256], [6.273, 3.522, 19.674], [1.261, 3.544, 24.784], [3.004, 0.688, 22.77], [6.651, 1.37, 14.307], [3.012, 5.939, 22.77], [10.007, 0.688, 22.771], [2.206, 6.504, 19.81], [4.761, 8.794, 24.778], [6.509, 0.688, 22.77], [6.202, 8.577, 16.737], [3.806, 4.85, 19.954], [1.258, 0.736, 24.729], [6.513, 5.938, 22.767], [6.514, 3.217, 22.967], [3.01, 9.941, 24.355], [0.062, 1.922, 14.835], [10.11, 3.506, 11.569], [8.292, 3.643, 17.029], [5.559, 3.278, 15.81], [4.218, 7.272, 20.07], [6.746, 0.398, 15.448], [7.474, 9.524, 15.311], [7.864, 5.17, 14.882], [2.921, 7.226, 16.318], [4.553, 3.714, 16.831], [4.324, 2.578, 17.927], [1.959, 8.736, 16.547], [7.6, 1.203, 16.506], [0.58, 3.007, 15.857], [5.132, 8.374, 19.472], [10.131, 0.673, 15.685], [9.007, 7.355, 14.492], [9.646, 3.628, 20.21], [5.446, 10.404, 16.12], [7.847, 6.976, 16.654], [1.045, 1.621, 13.799], [8.708, 6.243, 15.565], [0.88, 0.055, 18.059], [5.229, 2.118, 19.395], [10.001, 5.73, 16.182], [1.902, 8.461, 19.044], [1.171, 9.068, 17.881]]}, "structure_after_r2SCAN": {"cell_angstrom": [10.5, 10.5, 30.0], "elements": "O O O O O O O O O O Si O O Si O Si O Si Si Si O O Si O Si Si O O O O O O O O O Si Si Si Si O O O O Si Si Si Si O O O O O O Si O Si Si Si O Si Si O O O Si O O O O O O O Hf O O Hf O O O Hf Hf O Hf O Hf Hf Hf Hf O Hf O O Hf O O O Hf Hf Hf O O O O O O O O O O O O Hf Hf O Hf Hf O O O Hf O O Hf O O O O O Hf O O O O O O Hf O O Hf O O O O Hf P O O O O P O O Ge P O O O O P O O O O O O P O Ge O O P", "tags": "000000101001100110010111001110000001011111110011010100101011101010111111111211222211112211212122112222211112221211221211111121212122122122112222111111111111111111111111111", "positions_angstrom": [[5.554, 1.892, 6.192], [6.562, 4.452, 5.684], [10.26, 9.547, 7.629], [0.335, 1.472, 8.748], [4.855, 10.169, 7.556], [3.696, 0.195, 5.216], [1.826, 4.621, 12.867], [0.95, 10.071, 5.303], [0.265, 6.448, 12.826], [6.982, 8.707, 7.657], [5.445, 3.518, 6.486], [3.087, 6.99, 13.083], [4.406, 0.81, 11.557], [2.313, 3.588, 6.12], [0.058, 5.784, 7.895], [3.429, 6.896, 9.202], [2.208, 2.665, 11.459], [0.138, 5.9, 6.28], [1.889, 1.726, 8.352], [4.406, 7.257, 12.157], [4.656, 7.613, 8.462], [1.829, 7.366, 9.312], [1.747, 6.132, 13.401], [8.924, 2.654, 14.229], [2.177, 0.62, 5.676], [10.296, 10.442, 8.958], [7.69, 4.547, 12.078], [1.916, 0.09, 11.937], [7.773, 2.118, 11.215], [8.821, 9.131, 5.599], [3.919, 3.954, 6.028], [5.776, 3.847, 8.076], [0.394, 7.495, 5.931], [2.238, 0.575, 7.284], [6.264, 9.827, 5.416], [5.449, 10.053, 11.419], [7.304, 8.705, 6.044], [2.852, 1.205, 11.188], [1.353, 5.809, 8.937], [1.666, 6.352, 15.049], [8.726, 0.165, 9.536], [6.505, 5.755, 10.104], [3.939, 6.747, 10.716], [1.162, 3.884, 11.553], [7.601, 5.665, 6.126], [6.919, 4.729, 8.88], [8.274, 0.605, 11.054], [4.808, 8.823, 12.278], [7.612, 5.646, 7.749], [2.936, 5.521, 8.43], [9.173, 5.46, 5.68], [9.666, 0.585, 11.881], [2.057, 3.175, 7.667], [10.387, 9.056, 6.087], [0.503, 9.625, 10.142], [5.102, 0.3, 6.072], [7.061, 5.98, 11.638], [5.566, 8.991, 8.422], [10.33, 8.839, 12.621], [0.399, 10.06, 11.714], [8.518, 3.526, 11.095], [7.103, 7.134, 5.589], [5.764, 6.415, 12.523], [1.957, 2.213, 5.254], [9.524, 7.473, 12.87], [1.336, 4.87, 5.77], [5.584, 9.527, 9.906], [8.301, 7.069, 11.857], [1.167, 4.885, 10.247], [8.179, 3.925, 9.547], [2.847, 1.266, 9.562], [7.027, 10.296, 11.747], [7.254, 3.289, 15.094], [0.805, 2.221, 21.008], [8.157, 7.432, 20.639], [0.79, 7.654, 23.157], [1.222, 3.798, 18.331], [10.049, 6.545, 18.889], [7.79, 6.289, 24.633], [9.54, 4.99, 24.262], [4.292, 2.405, 23.16], [4.292, 6.286, 24.629], [8.271, 7.583, 18.635], [6.035, 1.17, 19.102], [0.938, 4.712, 16.64], [8.91, 0.294, 17.254], [6.038, 10.238, 24.259], [6.043, 4.993, 24.26], [4.199, 7.694, 15.937], [6.718, 0.299, 20.752], [6.039, 8.766, 22.867], [7.64, 2.145, 21.055], [0.789, 2.404, 23.161], [0.981, 5.079, 20.715], [0.789, 9.094, 24.682], [7.788, 1.036, 24.636], [5.182, 5.679, 19.194], [9.569, 5.818, 20.686], [9.538, 10.24, 24.26], [2.541, 3.515, 22.875], [9.54, 3.516, 22.874], [7.787, 9.095, 24.679], [4.294, 3.846, 24.686], [9.818, 8.808, 17.582], [8.521, 10.314, 20.309], [0.621, 7.486, 21.096], [2.847, 4.174, 16.019], [4.287, 1.036, 24.632], [9.54, 8.765, 22.87], [2.54, 8.767, 22.87], [5.843, 7.634, 18.643], [7.79, 7.654, 23.154], [2.019, 3.545, 20.078], [5.273, 9.376, 20.45], [4.289, 7.654, 23.155], [2.541, 4.99, 24.262], [3.705, 2.294, 20.527], [0.791, 6.285, 24.63], [8.886, 1.815, 18.544], [7.744, 3.608, 18.802], [2.05, 6.401, 17.58], [4.747, 5.139, 17.369], [9.495, 1.61, 20.475], [7.396, 9.422, 17.801], [7.791, 3.847, 24.686], [7.37, 5.633, 18.949], [9.537, 6.237, 22.674], [4.29, 9.399, 18.097], [7.79, 2.403, 23.162], [5.812, 3.77, 19.524], [0.79, 3.843, 24.689], [2.533, 0.988, 22.675], [6.276, 1.535, 14.088], [2.54, 6.239, 22.675], [9.536, 0.987, 22.676], [1.773, 6.748, 19.711], [4.29, 9.094, 24.683], [6.037, 0.988, 22.675], [5.809, 8.789, 16.552], [3.392, 5.076, 19.83], [0.787, 1.035, 24.634], [6.042, 6.238, 22.672], [6.043, 3.516, 22.872], [2.539, 10.241, 24.26], [-0.236, 2.041, 14.752], [10.075, 3.5, 11.546], [7.805, 3.742, 16.89], [5.212, 3.504, 15.568], [3.822, 7.503, 19.888], [6.38, 0.54, 15.207], [6.972, 9.618, 14.99], [7.618, 5.316, 14.735], [2.527, 7.427, 16.23], [4.2, 3.891, 16.603], [4.004, 2.733, 17.673], [1.579, 8.94, 16.441], [7.31, 1.304, 16.234], [0.216, 3.121, 15.805], [4.735, 8.601, 19.278], [9.827, 0.775, 15.569], [8.904, 7.437, 14.403], [9.204, 3.893, 20.104], [5.101, 10.639, 15.979], [7.545, 7.15, 16.482], [0.801, 1.78, 13.758], [8.437, 6.375, 15.462], [0.541, 0.292, 17.955], [4.796, 2.351, 19.208], [9.668, 5.819, 16.167], [1.538, 8.684, 18.928], [0.809, 9.308, 17.773]]}, "run_times": ["melt and quench of 2 cells with the learned potential PET-MAD, 64 runs (171 atoms): 2,592 to 8,457 s each on 4 vCPUs (AMD EPYC, Intel Xeon).", "r²SCAN relaxation, 127 runs (171 atoms): 116 to 1,870 s each on 16 vCPUs (AMD EPYC, Intel Xeon).", "HSE06 single point, 4 runs (171 atoms): 499 to 594 s each on 16 vCPUs (AMD EPYC)."]}